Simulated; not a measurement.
{"formula": "LaPt3In3", "space_group": "P6_3/m", "property": "electric field gradients and quadrupole couplings", "method": {"name": "r²SCAN", "program": "dft", "known_error": "These runs use's own PAW data, which differ from the ground state's."}, "notes": ["The gradients are for atoms at rest. Vzz is the tensor's principal value of largest size. A coupling is the size of eQVzz/h, for the isotope's tabulated quadrupole moment Q (Stone, IAEA, INDC(NDS)-0833, 2021).", "Spin–orbit coupling is left out, which can move the gradients at and beside Pt and In. In our tests it moved some heavy elements' by next to nothing, and Bi's in Bi₂Se₃ by over half.", "We haven't compared a gradient at Pt with measurement, so the known error doesn't cover it."], "caution": "Some of these results are doubtful; see the notes after them.", "values": {"sites": {"La": {"Vzz_1e21_V_per_m2": 1.19, "asymmetry": 0.0, "isotope": "139La", "quadrupole_coupling_size_MHz": 5.95, "highest_NQR_line_MHz": 1.28}, "Pt": {"Vzz_1e21_V_per_m2": 32.0, "asymmetry": 0.36, "Vzz_axis": "at right angles to c"}, "In": {"Vzz_1e21_V_per_m2": 15.6, "asymmetry": 0.32, "isotope": "115In", "quadrupole_coupling_size_MHz": 291, "highest_NQR_line_MHz": 48.1}}}, "structure": {"cell": {"a": 9.097, "c": 4.509}, "sites": [["La", "2c", "1/3", "2/3", 0.25], ["Pt", "6h", 0.4381, 0.0505, 0.25], ["In", "6h", 0.2994, 0.2498, 0.25]], "relaxed_in": "r²SCAN", "starting_structure": "a calculated one from the Alexandria database"}, "ground_state": {"method": "r²SCAN", "program": "dft", "energy_above_hull_meV_per_atom": 92, "magnetic_order": "none"}, "notes_on_the_results": {"notes": ["By Löwdin's projections in the DFT code, Pt's d orbitals hold 9.10 electrons, and dxy + dx²−y² − (dxz + dyz)/2 − dz² is −0.10, with z along the axis of Vzz. These counts move charge from anions to cations, so they compare only between sites with like neighbours, and to about 0.03 electron. A positive imbalance makes Vzz more positive, but uneven p orbitals, which aren't counted, often outweigh it.", "The gradient at Pt is what is left of large parts that cancel.", "At La and In, a coarser mesh of k-points may change the gradient by up to a quarter, or by 0.04 × 10²¹ V/m² where it is small."]}, "run_times": {"this_property": ["r²SCAN single point with electric field gradients (14 atoms, 686 k-points): 1.8 min on 4 vCPUs (Intel Xeon).", "r²SCAN single point with electric field gradients on a coarser k-mesh as a check (14 atoms, 396 k-points): 36 s on 4 vCPUs (Intel Xeon).", "r²SCAN single point (14 atoms, 396 k-points): 26 s on 16 vCPUs (Intel Xeon).", "Together these used 17 vCPU-minutes."]}}